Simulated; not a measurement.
{"formula": "Pr3Mn2Sb3O14", "space_group": "R-3m", "property": "lattice thermal conductivity", "of": {"temperature_K": 300}, "method": {"name": "harmonic phonons by finite displacements in r²SCAN+U", "program": "Our DFT code for the forces and phonopy 4.13 for the interpolation, with our own scripts for the force constants and sums", "known_error": "In our tests of r²SCAN, 11 of 136 crystals with a measured structure had an imaginary mode, and in 7 crystals whose lowest mode was at 20i to 73i cm⁻¹, VASP's lay within 9 cm⁻¹ of it."}, "notes": ["Our tests of these vibrations against measurement had no crystal with a partly filled 4f shell in the core.", "The values leave out spin–orbit coupling.", "The remaining notes are on the crystal's structure and ground state.", "Pr is calculated as trivalent, with its 4f electrons held in the core, so their moment and levels are left out. Its PAW file is pslibrary's, regenerated with an added f projector that was set by agreement with VASP.", "Pr's filled 4f level can really lie above the anions' bands, and narrow the gap greatly.", "In our tests on oxides of divalent Mn or Ni, the gap in r²SCAN with a U was mostly too narrow, by up to 1.8 eV.", "The ground state's values with spin–orbit coupling are our DFT code's without it, plus the changes that VASP finds in r²SCAN+U, since our DFT code can't add it with our PAW files that hold 4f electrons in the core.", "r²SCAN+U can choose the wrong magnetic order, or give one to a crystal that really has none."], "caution": "Some of these results are doubtful; see the notes after them.", "structure": {"cell": {"a": 7.544, "c": 17.688}, "sites": [["Pr", "9d", 0.5, 0, 0.5], ["Mn", "3a", 0, 0, 0], ["Mn", "3b", 0, 0, 0.5], ["Sb", "9e", 0.5, 0, 0], ["O", "6c", 0, 0, 0.1133], ["O", "18h", 0.1314, 0.8686, 0.686], ["O", "18h", 0.1477, 0.8523, 0.4422]], "relaxed_in": "r²SCAN+U (U = 1.7 eV on Mn)", "starting_structure": "a calculated one from the Materials Project"}, "values": {"conductivity_W_per_m_K": null}, "ground_state": {"method": "r²SCAN+U", "program": "our DFT code", "energy_above_hull_meV_per_atom": 0, "magnetic_order_without_4f_moments": "ferrimagnetic", "kind_of_order_is_decided_in_this_method": false}, "notes_on_the_results": {"notes": ["No conductivity was calculated, since the Boltzmann equation needs every phonon to be real.", "There are imaginary modes at 4 of the 4 wavevectors that were calculated. The lowest calculated mode is 71i cm⁻¹ at Γ. It has 77% of its kinetic energy on Mn and 11% on Pr, and moves the atoms mostly perpendicular to c. Mn moves furthest. So the crystal would distort at 0 K, unless zero-point motion prevents it. Heat can make such a structure stable, which harmonic phonons can't show.", "The remaining notes are on the crystal's structure and ground state.", "The magnetic order is undecided, since the lowest states are too close to rank with confidence."]}, "run_times": {"this_property": ["Our DFT code, r²SCAN+U single point, 71 runs (spin-polarised): from 15 s (22 atoms, 96 k-points) to 2.2 min (44 atoms, 48 k-points) on 16 vCPUs (AMD EPYC), summing to 70 min.", "Our DFT code, PBEsol+U single point, 2 runs (22 atoms, spin-polarised): 30 s (50 k-points) and 54 s (5×5×5 k-mesh) on 4 vCPUs (AMD EPYC).", "Our DFT code, PBEsol+U relaxation (22 atoms, 50 k-points, spin-polarised, 7 steps): 51 s on 16 vCPUs (AMD EPYC).", "Our DFT code, PBEsol+U single point with band energies (22 atoms, 5×5×5 k-mesh, bands at 33 k-points, spin-polarised): 21 s on 16 vCPUs (AMD EPYC).", "Our DFT code, PBEsol+U single point with band energies (22 atoms, 5×5×5 k-mesh, bands at 4 k-points, spin-polarised): 54 s on 4 vCPUs (AMD EPYC).", "Our DFT code, PBEsol+U DFPT permittivity and Born charges with their ground state (22 atoms, 80 k-points, 96-point k-mesh for the field's response in a reduced basis, spin-polarised): 4.3 min on 16 vCPUs (AMD EPYC).", "phonopy, phonon spectrum and thermal properties from given force constants (22 atoms): 4 s on 4 vCPUs (AMD EPYC).", "phonopy, phonon density of states from given force constants (22 atoms): 2 s on 4 vCPUs (AMD EPYC).", "Together these used 20 vCPU-hours."]}}